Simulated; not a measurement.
{"formula": "YAlTe3", "space_group": "Ama2", "property": "lattice thermal conductivity", "of": {"temperature_K": 300}, "method": {"name": "harmonic phonons by finite displacements in r²SCAN+rVV10", "program": "Our DFT code for the forces and phonopy 4.13 for the interpolation, with our own scripts for the force constants and sums", "known_error": "In our tests of r²SCAN, 11 of 136 crystals with a measured structure had an imaginary mode, and in 7 crystals whose lowest mode was at 20i to 73i cm⁻¹, VASP's lay within 9 cm⁻¹ of it."}, "notes": ["Wavevectors q are in the reciprocal axes of the conventional cell. After ≡ comes the shortest equivalent one.", "The values leave out spin–orbit coupling.", "The remaining notes are on the crystal's structure and ground state.", "The gap in r²SCAN+rVV10 is typically 20 to 30% too narrow, by our tests.", "With spin–orbit coupling a gap in r²SCAN+rVV10 is usually too narrow, so it needn't be nearer the real one than the gap without."], "structure": {"cell": {"a": 4.271, "b": 23.837, "c": 7.096}, "sites": [["Y", "4b", 0.25, 0.1685, 0], ["Al", "4b", 0.25, 0.3772, 0.0767], ["Te", "4b", 0.25, 0.0705, 0.7181], ["Te", "4b", 0.25, 0.2771, 0.24], ["Te", "4b", 0.25, 0.393, 0.7169]], "relaxed_in": "r²SCAN+rVV10", "starting_structure": "a calculated one from the Alexandria database"}, "values": {"conductivity_W_per_m_K": null}, "ground_state": {"method": "r²SCAN+rVV10", "program": "our DFT code", "energy_above_hull_meV_per_atom": 38, "magnetic_order": "none"}, "notes_on_the_results": {"notes": ["No conductivity was calculated, since the Boltzmann equation needs every phonon to be real.", "There are imaginary modes at 1 of the 6 wavevectors that were calculated. The lowest calculated mode is 9i cm⁻¹ at the zone-boundary point q = (0, 0, 1) ≡ (0, 1, 0). It has 77% of its kinetic energy on Te and 18% on Y, and moves the atoms mostly along c. So the crystal would probably distort at 0 K, unless zero-point motion prevents it. Heat can make such a structure stable, which harmonic phonons can't show."]}, "run_times": {"this_property": ["Our DFT code, r²SCAN+rVV10 single point (10 atoms, 96 k-points): 28 s on 4 vCPUs (AMD EPYC).", "Our DFT code, r²SCAN+rVV10 single point, 81 runs: from 13 s (10 atoms, 96 k-points) to 36 s (20 atoms, 48 k-points) on 16 vCPUs (AMD EPYC), summing to 33 min.", "Our DFT code, r²SCAN DFPT permittivity and Born charges with their ground state (10 atoms, 60 k-points, 180-point k-mesh for the density and further k-points of its own for the field's response): 84 s on 16 vCPUs (AMD EPYC).", "phonopy, phonon spectrum and thermal properties from given force constants (10 atoms): 4 s on 4 vCPUs (AMD EPYC).", "phonopy, phonon density of states from given force constants (10 atoms): 2 s on 4 vCPUs (AMD EPYC).", "Together these used 9.2 vCPU-hours."]}}